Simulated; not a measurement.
{"material": "amorphous SiO₂/largely crystalline HfO₂ with an oxide layer of 75% Ti and 25% Eu", "family": "dipole layers between amorphous silica and largely crystalline hafnia", "design": {"dopant": "Eu", "codopant": "Ti", "share": 75}, "added_cations_1e14_per_cm2": {"Eu": 1.81, "Ti": 5.44}, "method": "Learned potentials made this structure. NEP89 quenched the two films, and PET-MAD relaxed them, and then, with every mass set to 25 u, melted the middle of the stack at 5000 K, held it at 3200 K for 4.5 ps, cooled it to 1400 K in 9 ps and then to 100 K, and relaxed it. r²SCAN in VASP at 420 eV (PAW, Γ point, dipole correction) then relaxed it for up to 12 steps, towards 0.12 eV/Å. Atoms tagged 0 stayed where the potentials put them, and those tagged 2 moved as one body. A threshold shift is the vacuum step of a blank, which is the same stack with a layer of HfO₂, less this stack's. The learned potential is poor for open 4f shells, so it melted Y in place of Eu, and only the DFT relaxation tells the two apart. There Eu is trivalent, with its 4f electrons held in the core, so their levels are left out of the gap. Our DFT code has no PAW file of Eu, Gd or Yb with 4f in the core, so VASP calculated these cells. The undoped ones are our DFT code's.", "check_against_measurements": "This method missed its check: for six elements, differences between mean shifts were 0.32 V off, where 0.25 was allowed and predicting no change gives 0.44. That supports a large change's direction, and not its size. The other quantities are unchecked. No measured shift was compared for Eu. Measured with Ti alone, in other stacks: about +0.25 V for 1 nm of its oxide (Maeng et al., Applied Physics Letters 96, 082905, 2010).", "limits": "There is no silicon channel, gate metal or fixed charge, and the layer was put at the interface by hand. The potentials have no explicit long-range electrostatics. PET-MAD's energies favour large dipoles more than r²SCAN's do, so it probably exaggerates differences between layers. The slab's free faces can set its gap. The melt's height is fixed by an assumed volume for each oxide, which the added thickness mostly repeats.", "note": "This is one small glass. Its step scatters from glass to glass by 0.6 to 1.2 V, depending on the layer, so only the mean of many is a prediction. A state's shares are of its weight inside VASP's PAW spheres, and another division would give other shares.", "zero_of_the_shifts": "The blank only adds HfO₂ to HfO₂, which should shift nothing, yet its vacuum step lies 0.26 ± 0.05 V from that of the stack with no layer, for an unknown cause. So the zero of these shifts is unsure by about that much, and those from the blank were mostly more negative than the measured ones. This layer's mean shift is negative from the blank and positive from the stack with no layer, so the calculation doesn't show which way it moves a threshold.", "threshold_shift_of_all_cells_V": {"mean": -0.197, "standard_error": 0.057, "cells": 125, "mean_from_the_stack_with_no_layer": 0.061}, "r2SCAN": {"vacuum_step_hafnia_less_silica_eV": -1.13, "slab_gap_eV": 2.973, "highest_filled_state_shares": {"Si": 0.0, "O": 0.95, "Hf": 0.05, "Ti": 0.0, "Eu": 0.0}, "lowest_empty_state_shares": {"Si": 0.0, "O": 0.1, "Hf": 0.05, "Ti": 0.84, "Eu": 0.0}, "threshold_shift_V": -0.289, "largest_force_left_eV_per_angstrom": 0.083, "dopants": {"Eu": {"effective_coordination_number": 4.37, "oxygen_bond_angstrom": 2.224, "share_of_its_oxygens_on_Si": 0.56, "share_of_its_oxygens_on_Hf": 0.44}, "Ti": {"effective_coordination_number": 4.73, "oxygen_bond_angstrom": 1.894, "share_of_its_oxygens_on_Si": 0.36, "share_of_its_oxygens_on_Hf": 0.6}}, "Si_O_Si_bridges": 40, "oxygens_on_one_Si": 16, "O_O_bonds": 0}, "structure_from_the_learned_potentials": {"cell_angstrom": [10.5, 10.5, 29.0], "elements": "Si O O Si Si Si Si O O Si Si O Si O O O O O O Si O O Si O O O O Si O Si O Si O O O O O O Si O O O Si O Si O Si Si O Si O Si Si O O Si O O O O O O O Si O Si O O O O O O O O O Hf Hf Hf O O O Hf O Hf O Hf O Hf Hf Hf O O O Hf O O Hf Hf O O Hf Hf O O O Hf O O Hf O O Hf O O O O O Hf Hf O O Hf O O Hf O O Hf Hf O O O O O O O O O O O Hf O O O O Ti O O O Ti O O O Ti O O O Ti O O Ti O O Ti Eu O Eu", "tags": "00011000001101010111011001100101111101110100111110001101111001001010101012121222221222212211211211212121112211121121212211221222211121121121112211111111111111111111111", "positions_angstrom": [[0.76, 0.581, 5.874], [4.452, 4.374, 8.04], [8.65, 3.185, 6.763], [2.168, 2.138, 13.603], [9.017, 3.532, 10.261], [4.683, 7.5, 6.573], [5.706, 1.906, 5.966], [0.191, 9.733, 6.58], [2.17, 0.05, 5.221], [8.631, 1.666, 6.174], [7.104, 7.15, 10.782], [3.758, 7.46, 10.722], [9.533, 9.768, 7.723], [1.162, 5.392, 12.789], [4.379, 6.017, 5.96], [9.715, 2.121, 10.334], [1.183, 1.844, 6.799], [5.255, 0.307, 11.723], [7.357, 3.496, 10.358], [6.094, 0.203, 15.611], [5.341, 3.475, 5.702], [5.782, 10.187, 9.243], [6.282, 9.934, 10.77], [3.704, 10.429, 7.476], [3.813, 7.754, 7.929], [10.291, 9.745, 11.92], [9.515, 4.372, 11.587], [9.352, 4.511, 7.366], [2.787, 3.875, 6.063], [10.487, 4.27, 12.839], [4.206, 8.718, 5.583], [8.808, 9.205, 11.841], [10.259, 9.931, 9.105], [0.772, 2.849, 13.089], [7.748, 0.259, 15.279], [9.386, 0.152, 17.613], [7.197, 1.58, 5.423], [8.575, 7.696, 11.215], [3.29, 4.304, 9.158], [7.834, 10.266, 11.008], [8.646, 0.603, 7.416], [4.158, 4.025, 10.499], [1.56, 3.396, 7.01], [2.054, 3.38, 8.556], [3.008, 7.257, 9.252], [5.708, 3.434, 12.876], [1.104, 6.783, 13.642], [3.754, 0.673, 11.29], [1.692, 8.098, 9.82], [7.62, 7.162, 7.722], [9.89, 1.242, 5.18], [4.726, 0.668, 8.506], [8.568, 9.363, 14.825], [2.728, 9.905, 11.315], [8.622, 8.436, 7.719], [2.457, 8.295, 11.284], [7.109, 6.786, 9.204], [3.786, 1.237, 9.746], [2.875, 1.672, 12.195], [9.582, 4.357, 8.963], [0.354, 4.46, 6.731], [1.92, 7.849, 12.73], [4.675, 0.869, 5.246], [4.265, 4.461, 6.415], [8.116, 9.144, 13.31], [3.661, 10.243, 5.851], [2.548, 5.736, 9.138], [8.454, 5.859, 7.138], [1.749, 1.057, 14.719], [5.608, 1.663, 7.583], [6.948, 2.926, 15.699], [6.298, 7.531, 6.835], [10.453, 5.251, 20.18], [6.546, 1.622, 23.817], [2.298, 4.916, 20.127], [5.108, 1.621, 22.292], [6.098, 7.51, 16.231], [10.363, 5.117, 22.287], [6.22, 10.37, 22.005], [8.991, 5.115, 23.756], [3.694, 6.877, 21.812], [10.358, 1.621, 22.288], [1.057, 6.849, 17.984], [5.105, 8.622, 22.297], [3.692, 10.374, 21.809], [7.693, 10.37, 23.389], [8.952, 3.361, 21.804], [2.51, 0.338, 19.501], [7.696, 6.869, 23.39], [7.696, 3.366, 23.387], [7.803, 1.482, 19.177], [0.043, 8.67, 20.161], [3.734, 8.626, 23.769], [1.014, 3.35, 19.786], [5.219, 4.864, 20.2], [8.946, 6.871, 21.805], [8.174, 1.802, 17.055], [6.191, 0.059, 19.19], [1.294, 8.622, 23.816], [7.702, 5.204, 19.908], [2.443, 6.871, 23.394], [9.265, 5.329, 18.55], [6.229, 3.369, 21.996], [9.682, 5.605, 16.493], [6.096, 8.546, 17.951], [6.718, 3.389, 19.73], [0.979, 3.369, 21.996], [6.552, 5.117, 23.817], [9.421, 10.211, 19.586], [0.193, 3.755, 18.073], [3.162, 3.184, 14.312], [2.445, 3.369, 23.391], [1.568, 0.14, 17.851], [7.677, 9.282, 19.78], [0.972, 6.871, 22.003], [10.123, 9.601, 15.102], [0.97, 10.372, 22.003], [6.998, 7.158, 19.507], [2.441, 10.372, 23.393], [8.986, 8.621, 23.76], [2.603, 8.751, 19.674], [0.509, 0.437, 16.193], [3.736, 1.622, 23.766], [3.701, 3.368, 21.808], [3.792, 4.394, 18.878], [6.221, 6.872, 22.006], [1.299, 5.118, 23.817], [10.357, 8.622, 22.289], [5.112, 5.118, 22.293], [7.082, 5.803, 15.344], [5.465, 1.668, 20.21], [2.736, 2.482, 19.197], [8.942, 10.372, 21.803], [4.912, 4.481, 15.679], [5.468, 3.43, 18.119], [6.546, 8.62, 23.82], [0.257, 1.424, 20.128], [3.972, 7.681, 16.693], [1.294, 1.624, 23.818], [4.191, 10.322, 18.575], [1.664, 6.92, 19.886], [6.214, 6.067, 17.787], [3.74, 5.12, 23.762], [8.986, 1.616, 23.762], [6.509, 5.847, 11.54], [2.484, 6.527, 16.864], [6.099, 8.376, 11.106], [1.765, 6.473, 15.121], [5.127, 1.233, 14.854], [6.409, 4.416, 16.671], [8.089, 8.027, 15.649], [9.669, 4.534, 14.232], [8.001, 3.721, 17.909], [5.063, 3.049, 14.53], [9.976, 2.147, 16.059], [5.652, 9.214, 15.287], [3.474, 6.561, 18.795], [4.186, 8.36, 18.623], [10.045, 7.136, 13.906], [8.658, 7.188, 18.535], [5.904, 4.168, 11.24], [5.269, 8.445, 20.158], [2.645, 4.729, 17.1], [8.883, 6.175, 15.022], [0.683, 4.013, 15.966], [6.35, 0.658, 17.196], [0.587, 0.588, 10.522]]}, "structure_after_r2SCAN": {"cell_angstrom": [10.5, 10.5, 29.0], "elements": "Si O O Si Si Si Si O O Si Si O Si O O O O O O Si O O Si O O O O Si O Si O Si O O O O O O Si O O O Si O Si O Si Si O Si O Si Si O O Si O O O O O O O Si O Si O O O O O O O O O Hf Hf Hf O O O Hf O Hf O Hf O Hf Hf Hf O O O Hf O O Hf Hf O O Hf Hf O O O Hf O O Hf O O Hf O O O O O Hf Hf O O Hf O O Hf O O Hf Hf O O O O O O O O O O O Hf O O O O Ti O O O Ti O O O Ti O O O Ti O O Ti O O Ti Eu O Eu", "tags": "00011000001101010111011001100101111101110100111110001101111001001010101012121222221222212211211211212121112211121121212211221222211121121121112211111111111111111111111", "positions_angstrom": [[0.76, 0.581, 5.874], [4.452, 4.374, 8.04], [8.65, 3.185, 6.763], [2.351, 2.397, 13.614], [9.081, 3.561, 10.294], [4.683, 7.5, 6.573], [5.706, 1.906, 5.966], [0.191, 9.733, 6.58], [2.17, 0.05, 5.221], [8.631, 1.666, 6.174], [7.166, 7.251, 10.81], [3.908, 7.426, 10.706], [9.533, 9.768, 7.723], [1.254, 5.642, 12.666], [4.379, 6.017, 5.96], [9.802, 2.157, 10.383], [1.183, 1.844, 6.799], [5.472, 0.533, 11.68], [7.423, 3.547, 10.391], [6.258, 0.495, 15.603], [5.341, 3.475, 5.702], [5.786, 10.19, 9.24], [6.401, 10.038, 10.743], [3.704, 10.429, 7.476], [3.813, 7.754, 7.929], [10.461, 9.81, 11.821], [9.613, 4.458, 11.561], [9.352, 4.511, 7.366], [2.787, 3.875, 6.063], [10.615, 4.486, 12.788], [4.206, 8.718, 5.583], [8.957, 9.317, 11.773], [10.285, 9.926, 9.088], [0.965, 3.113, 13.087], [7.902, 0.564, 15.226], [9.535, 0.458, 17.576], [7.197, 1.58, 5.423], [8.648, 7.774, 11.251], [3.294, 4.321, 9.169], [7.974, 10.316, 10.87], [8.646, 0.603, 7.416], [4.186, 4.063, 10.504], [1.56, 3.396, 7.01], [2.054, 3.38, 8.556], [3.063, 7.27, 9.282], [5.846, 3.575, 12.862], [1.311, 6.952, 13.641], [3.929, 0.812, 11.33], [1.857, 8.227, 9.909], [7.62, 7.162, 7.722], [9.89, 1.242, 5.18], [4.726, 0.668, 8.506], [8.739, 9.679, 14.771], [3.034, 9.964, 11.386], [8.622, 8.436, 7.719], [2.716, 8.377, 11.334], [7.132, 6.861, 9.233], [3.819, 1.288, 9.746], [3.048, 1.782, 12.261], [9.582, 4.357, 8.963], [0.354, 4.46, 6.731], [2.233, 7.993, 12.811], [4.675, 0.869, 5.246], [4.265, 4.461, 6.415], [8.296, 9.424, 13.258], [3.661, 10.243, 5.851], [2.548, 5.761, 9.158], [8.454, 5.859, 7.138], [1.918, 1.415, 14.814], [5.608, 1.663, 7.583], [7.106, 3.203, 15.677], [6.298, 7.531, 6.835], [10.66, 5.578, 20.128], [6.76, 1.963, 23.752], [2.498, 5.223, 20.093], [5.322, 1.962, 22.227], [6.305, 7.806, 16.178], [10.578, 5.457, 22.222], [6.434, 10.711, 21.94], [9.205, 5.456, 23.691], [3.908, 7.217, 21.747], [10.572, 1.961, 22.224], [1.294, 7.094, 17.944], [5.32, 8.963, 22.232], [3.906, 10.715, 21.744], [7.908, 10.71, 23.324], [9.167, 3.702, 21.739], [2.709, 0.607, 19.492], [7.91, 7.209, 23.325], [7.911, 3.706, 23.322], [7.98, 1.801, 19.136], [0.258, 9.032, 20.114], [3.949, 8.967, 23.704], [1.203, 3.667, 19.744], [5.445, 5.188, 20.158], [9.16, 7.212, 21.74], [8.34, 2.108, 17.025], [6.372, 0.366, 19.176], [1.508, 8.962, 23.752], [7.927, 5.536, 19.846], [2.658, 7.212, 23.329], [9.48, 5.646, 18.49], [6.443, 3.71, 21.931], [9.871, 5.89, 16.446], [6.289, 8.831, 17.913], [6.951, 3.721, 19.684], [1.194, 3.709, 21.932], [6.766, 5.458, 23.752], [9.62, 10.548, 19.543], [0.409, 4.083, 18.037], [3.327, 3.495, 14.277], [2.659, 3.709, 23.326], [1.706, 0.416, 17.884], [7.886, 9.61, 19.714], [1.187, 7.211, 21.938], [10.289, 9.948, 15.053], [1.185, 10.712, 21.938], [7.244, 7.496, 19.448], [2.655, 10.713, 23.328], [9.201, 8.961, 23.695], [2.825, 9.029, 19.646], [0.646, 0.725, 16.22], [3.95, 1.962, 23.701], [3.916, 3.708, 21.743], [4.001, 4.628, 18.911], [6.435, 7.212, 21.941], [1.514, 5.459, 23.752], [10.572, 8.962, 22.224], [5.326, 5.459, 22.228], [7.27, 6.112, 15.282], [5.667, 2.013, 20.16], [2.915, 2.758, 19.208], [9.157, 10.712, 21.738], [5.1, 4.825, 15.638], [5.688, 3.76, 18.088], [6.761, 8.961, 23.755], [0.404, 1.779, 20.098], [4.184, 7.942, 16.646], [1.508, 1.965, 23.753], [4.379, 10.625, 18.553], [1.89, 7.209, 19.844], [6.49, 6.386, 17.728], [3.954, 5.46, 23.697], [9.2, 1.956, 23.697], [6.58, 5.947, 11.57], [2.743, 6.741, 16.855], [6.186, 8.5, 11.171], [1.958, 6.528, 15.099], [5.246, 1.518, 14.891], [6.615, 4.737, 16.628], [8.269, 8.343, 15.606], [9.818, 4.818, 14.175], [8.214, 4.027, 17.866], [5.225, 3.333, 14.554], [10.126, 2.432, 16.063], [5.824, 9.504, 15.272], [3.707, 6.84, 18.765], [4.4, 8.649, 18.574], [10.291, 7.437, 13.92], [8.899, 7.513, 18.488], [5.964, 4.275, 11.218], [5.504, 8.8, 20.117], [2.906, 4.948, 17.137], [9.079, 6.47, 14.978], [0.944, 4.27, 15.886], [6.536, 0.938, 17.184], [0.79, 0.656, 10.388]]}, "run_times": ["melt and quench of 2 cells with the learned potential PET-MAD, 64 runs (167 atoms): 2,162 to 5,588 s each on 4 vCPUs (AMD EPYC, Intel Xeon).", "r²SCAN relaxation in VASP, 128 runs (167 atoms): 905 to 18,581 s each on 16 vCPUs (AMD EPYC, Intel Xeon).", "HSE06 single point in VASP, 4 runs (167 atoms): 1,545 to 2,309 s each on 16 vCPUs (AMD EPYC)."]}